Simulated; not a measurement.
{"series": "Guests put into the same voids of amorphous Ni₅₀Zr₅₀, in which only the guest changes", "guest": "Si", "host": "amorphous Ni₅₀Zr₅₀", "what": "One extra Si atom, put in turn into each cell's roomiest void and the roomiest that lies 4.5 Å or more from that, and the lowest way that was found out of the place in which it comes to rest. That can be the site of a host atom, which it has pushed away. These are single hops, often uphill or with neighbours moving too, and not a path across the film.", "method": "Plane-wave PAW DFT in our DFT code, in neutral cells at the host's own lattice, with a Gaussian smearing of 0.1 eV and no vibrational terms. r²SCAN relaxed the atoms to about 0.025 eV/Å, and ran climbing-image elastic bands to 0.06, at the one k-point (¼, ¼, ¼) and without the program's default test that a top has only one unstable direction. Its energies are single points with a search for lower electronic states, on a shifted 2×2×2 mesh, with a smooth cutoff centred on 510 eV, and are extrapolated to no smearing. PBEsol and RPBE have the same structures, scaled to the host's volume in that functional, with no relaxation or search of their own, so a very low barrier can come out negative. They start from r²SCAN's state, or for a foreign guest from V to Ni afresh, with a moment on it.", "search": "The learned potential PET-MAD-S 1.6 let the guest fall, up to six times, to any lower state that it found within 2 Å or behind a barrier under 0.3 eV. It then pulled it in up to 16 directions until it rested in a well 2 Å or more away, and relaxed up to six of those paths. r²SCAN ran up to four of the lowest. From r²SCAN's start, another learned potential then made bands to up to 32 points around the guest, and r²SCAN ran up to three of the lowest. Where r²SCAN met a lower start, both searches proposed again from there, for up to six rounds in all. r²SCAN's lowest band from the last start that moves the guest 1.8 Å or more is given, with any that ends in a well preferred.", "definitions": "The solution energy is the cell's with the guest, less the host's and that of an atom of the guest's element. Where the host relaxed to a lower state once the guest was taken out, that state is the reference (host_settled_by_eV). The barrier is the path's top over its start, and the top over the element is the sum of those two. Any settling of the glass along the path counts in its top and end. An element's reference is its crystal, relaxed in each functional: diamond-type Si. A rate is (kT/h) exp(−barrier/kT), with that prefactor assumed, for a guest that is already at the start. It ignores the hop back, and so is no rate of diffusion. Neighbours lie within 0.45 Å of the sum of the two covalent radii. Charges and volumes are Bader's, and are null where the program warned of unstable basins at or beside the guest, and for Be, whose charges proved erratic. Moments are Hirshfeld's, and in a host that is otherwise no magnet a small one on the cell alone may be an artefact. atoms_near lists those within 3.6 Å of the guest, by their x, y and z from it in Å. band is at the one k-point, and gives each image's distance of the guest from its start in Å, and its energy in eV. Of the other bands, an unfinished one was usually stopped as too high, so its top is no saddle, and one to no well ends under 0.05 eV below its top. band's_warnings are the program's own codes. estimated_change_at_a_relaxed_volume_eV comes from the pressures and the bulk modulus, and isn't included in any value.", "lab_check": "This missed its check. In 16 scored cases in glasses of metals alone, the main method's mean barrier was on average 48% from the measured activation energy of diffusion (Hahn et al., 1987; Dörner and Mehrer, 1991; Sharma et al., 1994; Faupel et al., 2003; Rigoni et al., 2024), and too low in all, where our mark was 20%. So these single hops' barriers and rates shouldn't be taken for those of long-range diffusion. Changes between guests in one glass were off by a mean of 0.18 eV, or 65% of their measured size, and 8 of the 8 over 0.3 eV had the right sign. Ag's mean barrier in CuZr was 32% over a doubtful measurement that we had set aside beforehand. No solution energy was checked.", "known_errors": "Sites differ, so in nitrides and carbides a case's mean solution energy has a standard error of about 0.24 eV (34% of its typical size), and its mean barrier one of 0.23 eV (18%). In other hosts those are 0.16 eV (26%) and 0.18 eV (16%). A missed path leaves a barrier too high, and a missed site leaves a solution energy too high and usually its barrier too low. A settling of the glass that no run exposed counts as binding, and leaves a solution energy too low. The later rounds of the search lowered the first round's top by over 0.1 eV in 161 of 791 voids. In 5% of hops the motion across the top is chiefly the host's, so the barrier of the guest's own step may differ. In 15 cases, a search twice as hard from another seed moved 90 solution energies by a mean of 0.24 eV (31% of their mean size): 22 down and 14 up by over 0.1 eV, and at worst by 2.0. It moved 88 barriers by a mean of 0.29 eV (22% of their mean size): 22 down and 24 up by over 0.1 eV, and at worst by 2.5. It moved those 15 cases' mean barriers by a mean of 0.16 eV (12% of their mean size). Going from the one k-point to the mesh moved 1309 barriers of voids and vacancies by a mean of 0.05 eV (5% of their mean size), and a 3×3×3 mesh then moved 16 voids' barriers by a mean of 0.02 eV (1% of their mean size). VASP's r²SCAN, on the same structures, differed from 23 barriers by a mean of 0.005 eV (0.5% of their mean size). The test of a top's order left 13 voids' barriers unchanged, 12 of them in metallic glasses. Three more, in trial cells of nitrides, gave no comparison, as the repeat found a lower start. No larger cell was tried.", "the_host": {"cells": "3 periodic cells with no surface, chosen from four or five for a low energy and no strong Bragg peak, though so small a cell can be partly ordered or demixed. Learned potentials quenched them from the melt (NEP89, under 1 GPa, at about 1, 20 and 30 K/ps). The learned PET-MAD-S 1.6 annealed each briefly and kept whichever of 380 or more local disturbances, swaps of unlike atoms among them, lowered it, and r²SCAN relaxed it to about zero stress. Such a glass can still settle further, and a deposited film can be more porous, less pure or crystalline.", "atoms_in_a_cell": {"Ni": 50, "Zr": 50}, "in_r²SCAN_without_spin": {"density_g_cm3": 7.52, "one_cell's_rough_bulk_modulus_GPa": 140, "states_at_the_Fermi_level_per_eV_and_atom": 0.84, "mean_Bader_charges_e": {"Ni": -1.28, "Zr": 1.28}}}, "over_the_voids": {"solution_energy_eV": {"count": 6, "mean": {"r²SCAN": -1.28, "PBEsol": -1.33, "RPBE": -1.19}, "r²SCAN's_range": [-1.69, -0.93], "r²SCAN's_standard_error": 0.13, "methods'_agreement_beyond_0.05_eV": {"on_each_member's_sign": {"agree": 6, "disagree": 0}, "on_each_pair's_order": {"agree": 13, "disagree": 0, "too_close_to_tell": 2}}}, "barrier_eV": {"count": 6, "mean": {"r²SCAN": 0.8, "PBEsol": 0.77, "RPBE": 0.73}, "r²SCAN's_range": [0.41, 1.08], "r²SCAN's_standard_error": 0.1, "methods'_agreement_beyond_0.05_eV": {"on_each_member's_sign": {"agree": 6, "disagree": 0}, "on_each_pair's_order": {"agree": 12, "disagree": 0, "too_close_to_tell": 3}}}, "top_over_the_element_eV": {"count": 6, "mean": {"r²SCAN": -0.48, "PBEsol": -0.57, "RPBE": -0.46}, "r²SCAN's_range": [-1.0, -0.14], "r²SCAN's_standard_error": 0.12, "methods'_agreement_beyond_0.05_eV": {"on_each_member's_sign": {"agree": 6, "disagree": 0}, "on_each_pair's_order": {"agree": 12, "disagree": 0, "too_close_to_tell": 3}}}}, "voids": [{"cell": 1, "solution_energy_eV": {"r²SCAN": -1.69, "PBEsol": -1.72, "RPBE": -1.52}, "barrier_eV": {"r²SCAN": 0.69, "PBEsol": 0.7, "RPBE": 0.69}, "top_over_the_element_eV": {"r²SCAN": -1.0, "PBEsol": -1.02, "RPBE": -0.83}, "end_over_start_eV": {"r²SCAN": 0.55, "PBEsol": 0.55, "RPBE": 0.6}, "log10_of_the_hop's_rate_per_s": {"100 °C": {"r²SCAN": 3.5, "PBEsol": 3.4, "RPBE": 3.6, "spread": 0.2}, "400 °C": {"r²SCAN": 7.9, "PBEsol": 7.9, "RPBE": 8.0, "spread": 0.1}}, "in_r²SCAN": {"start's_distance_from_the_void_Å": 0.5, "at_the_start": {"neighbours": {"Ni": {"count": 4, "shortest_Å": 2.22, "mean_Å": 2.29}, "Zr": {"count": 5, "shortest_Å": 2.69, "mean_Å": 2.8}}, "charge_e": -0.53, "volume_Å³": 15.7, "moment_μB": 0.0, "atoms_near": "Ni -1.32 -1.12 1.38; Ni -1.79 0.98 -1.01; Ni 2.20 -0.41 -0.57; Ni 0.40 -2.33 -0.16; Zr 1.56 -0.37 2.16; Zr 0.37 0.21 -2.70; Zr 0.32 2.69 -0.52; Zr -2.05 -1.70 -1.10; Zr -1.59 1.31 2.06; Ni 0.84 2.29 2.15; Ni 2.51 1.59 -1.93"}, "host_atoms_displaced_over_1_Å_at_the_start": {}, "rise_in_the_cell's_pressure_on_insertion_GPa": 1.2, "estimated_change_at_a_relaxed_volume_eV": {"solution_energy": -0.05, "barrier": -0.03}, "at_the_top": {"neighbours": {"Ni": {"count": 3, "shortest_Å": 2.23, "mean_Å": 2.25}, "Zr": {"count": 6, "shortest_Å": 2.75, "mean_Å": 2.87}}, "charge_e": -0.54, "volume_Å³": 16.7, "moment_μB": 0.0, "atoms_near": "Ni 1.74 1.27 -0.57; Ni -0.73 -1.51 -1.48; Ni -1.74 0.68 1.33; Zr 1.22 1.27 2.11; Zr -0.60 -1.58 2.22; Zr 2.33 -1.33 1.01; Zr 1.92 -1.04 -1.95; Zr -0.26 1.21 -2.66; Zr -2.82 -0.22 -0.86; Zr -0.19 3.44 -0.25; Ni -2.53 2.37 -0.41; Zr 0.58 -3.52 -0.31"}, "moving_most_across_the_top": "Ni, 2.2 Å from the guest", "at_the_end": {"neighbours": {"Ni": {"count": 3, "shortest_Å": 2.3, "mean_Å": 2.32}, "Zr": {"count": 7, "shortest_Å": 2.8, "mean_Å": 2.92}}, "charge_e": -0.7, "volume_Å³": 17.7, "moment_μB": 0.0}, "jump_Å": 1.94, "neighbours_left_behind": 3, "other_atoms_that_moved_over_1_Å": ["Ni 2.1", "Ni 1.1", "Ni 1.0"], "band": [[0.0, 0.0], [0.2, 0.16], [0.5, 0.16], [0.8, 0.28], [0.9, 0.48], [1.0, 0.5], [1.1, 0.6], [1.3, 0.63], [1.6, 0.66], [1.8, 0.59], [1.9, 0.55]], "other_bands'_tops_eV": ["0.81", "1.38", "1.09 (unfinished)", "1.35 (unfinished)", "1.45 (unfinished)"], "moved_with_spin": false, "rise_in_the_cell's_pressure_from_start_to_top_GPa": 0.29}}, {"cell": 1, "took_the_site_of_a_host_atom": "Ni", "solution_energy_eV": {"r²SCAN": -1.48, "PBEsol": -1.59, "RPBE": -1.41}, "barrier_eV": {"r²SCAN": 0.97, "PBEsol": 0.94, "RPBE": 0.99}, "top_over_the_element_eV": {"r²SCAN": -0.51, "PBEsol": -0.65, "RPBE": -0.42}, "end_over_start_eV": {"r²SCAN": 0.38, "PBEsol": 0.47, "RPBE": 0.49}, "log10_of_the_hop's_rate_per_s": {"100 °C": {"r²SCAN": -0.2, "PBEsol": 0.2, "RPBE": -0.5, "spread": 0.7}, "400 °C": {"r²SCAN": 5.9, "PBEsol": 6.1, "RPBE": 5.7, "spread": 0.4}}, "in_r²SCAN": {"start's_distance_from_the_void_Å": 2.8, "at_the_start": {"neighbours": {"Ni": {"count": 3, "shortest_Å": 2.2, "mean_Å": 2.43}, "Zr": {"count": 6, "shortest_Å": 2.68, "mean_Å": 2.76}}, "charge_e": -1.1, "volume_Å³": 18.9, "moment_μB": 0.0, "atoms_near": "Ni -0.84 1.86 -0.81; Ni 1.55 -0.57 1.65; Zr -0.09 -2.54 0.82; Zr 2.12 -1.23 -1.15; Zr 2.03 1.80 0.26; Zr -2.72 -0.41 -0.12; Ni 1.02 1.25 -2.22; Zr -1.17 1.54 2.02; Zr -0.79 -0.34 -2.74; Ni -1.74 -1.18 2.29"}, "host_atoms_displaced_over_1_Å_at_the_start": {"Ni": 2, "Zr": 1}, "rise_in_the_cell's_pressure_on_insertion_GPa": 0.97, "estimated_change_at_a_relaxed_volume_eV": {"solution_energy": -0.03, "barrier": -0.03}, "at_the_top": {"neighbours": {"Ni": {"count": 3, "shortest_Å": 2.21, "mean_Å": 2.27}, "Zr": {"count": 5, "shortest_Å": 2.68, "mean_Å": 2.93}}, "charge_e": -0.43, "volume_Å³": 17.0, "moment_μB": 0.0, "atoms_near": "Ni 1.70 -1.42 0.02; Ni -0.79 0.50 -2.03; Ni 0.36 1.26 1.97; Zr -2.41 0.73 0.91; Zr 2.11 1.00 -1.43; Zr 0.01 -1.24 2.48; Ni -2.00 -2.31 1.04; Zr -0.15 -3.19 -0.46; Zr -0.29 3.04 -1.09; Ni 1.51 2.85 0.60; Zr -2.72 -1.29 -1.45; Zr 2.91 0.56 1.79"}, "moving_most_across_the_top": "the guest", "at_the_end": {"neighbours": {"Ni": {"count": 4, "shortest_Å": 2.29, "mean_Å": 2.31}, "Zr": {"count": 5, "shortest_Å": 2.68, "mean_Å": 2.81}}, "charge_e": -0.56, "volume_Å³": 16.2, "moment_μB": 0.0}, "jump_Å": 2.53, "neighbours_left_behind": 5, "other_atoms_that_moved_over_1_Å": ["Ni 1.1", "Zr 1.1"], "band": [[0.0, 0.0], [0.1, 0.12], [0.1, -0.03], [0.2, 0.03], [0.8, 0.06], [1.0, 0.29], [1.3, 0.66], [1.7, 0.98], [2.4, 0.45], [2.5, 0.38]], "band's_warnings": ["neb_end_point"], "other_bands'_tops_eV": ["0.98", "1.18", "1.23", "1.60 (unfinished)", "2.04 (unfinished)"], "moved_with_spin": false, "rise_in_the_cell's_pressure_from_start_to_top_GPa": 0.39}}, {"cell": 2, "solution_energy_eV": {"r²SCAN": -1.54, "PBEsol": -1.57, "RPBE": -1.44}, "barrier_eV": {"r²SCAN": 1.08, "PBEsol": 1.15, "RPBE": 1.05}, "top_over_the_element_eV": {"r²SCAN": -0.46, "PBEsol": -0.42, "RPBE": -0.39}, "end_over_start_eV": {"r²SCAN": 0.89, "PBEsol": 1.02, "RPBE": 0.94}, "log10_of_the_hop's_rate_per_s": {"100 °C": {"r²SCAN": -1.7, "PBEsol": -2.6, "RPBE": -1.3, "spread": 1.3}, "400 °C": {"r²SCAN": 5.0, "PBEsol": 4.6, "RPBE": 5.3, "spread": 0.7}}, "in_r²SCAN": {"start's_distance_from_the_void_Å": 0.6, "at_the_start": {"neighbours": {"Ni": {"count": 3, "shortest_Å": 2.24, "mean_Å": 2.43}, "Zr": {"count": 6, "shortest_Å": 2.62, "mean_Å": 2.71}}, "charge_e": -1.18, "volume_Å³": 18.5, "moment_μB": 0.0, "atoms_near": "Ni 1.31 0.42 1.76; Ni 0.09 -2.02 -1.42; Ni 1.48 2.02 -0.63; Zr -2.41 -0.52 -0.87; Zr 0.15 0.33 -2.63; Zr 2.63 -0.17 -0.48; Zr -1.07 2.48 -0.38; Zr 0.58 -2.37 1.23; Zr -1.75 0.34 2.21; Ni 0.54 2.94 1.69"}, "host_atoms_displaced_over_1_Å_at_the_start": {}, "rise_in_the_cell's_pressure_on_insertion_GPa": 1.18, "estimated_change_at_a_relaxed_volume_eV": {"solution_energy": -0.05, "barrier": -0.04}, "at_the_top": {"neighbours": {"Ni": {"count": 3, "shortest_Å": 2.19, "mean_Å": 2.26}, "Zr": {"count": 4, "shortest_Å": 2.59, "mean_Å": 2.7}}, "charge_e": -0.66, "volume_Å³": 17.4, "moment_μB": 0.0, "atoms_near": "Ni 0.70 2.06 -0.22; Ni -1.29 -1.39 1.26; Ni 1.07 -0.41 2.02; Zr 1.07 -2.35 -0.16; Zr -1.98 1.51 0.90; Zr 2.29 0.39 -1.50; Zr -1.82 0.21 -2.11; Ni 0.43 -1.32 -2.71; Zr 0.71 2.44 2.34"}, "moving_most_across_the_top": "the guest", "at_the_end": {"neighbours": {"Ni": {"count": 3, "shortest_Å": 2.17, "mean_Å": 2.24}, "Zr": {"count": 5, "shortest_Å": 2.64, "mean_Å": 2.82}}, "charge_e": -0.63, "volume_Å³": 17.3, "moment_μB": 0.0}, "jump_Å": 2.1, "neighbours_left_behind": 4, "other_atoms_that_moved_over_1_Å": ["Ni 1.5"], "band": [[0.0, 0.0], [0.2, 0.14], [0.5, 0.43], [0.8, 0.67], [1.2, 0.82], [1.5, 0.99], [1.7, 1.11], [1.9, 0.98], [2.1, 0.91]], "other_bands'_tops_eV": ["1.11", "1.33 (unfinished)", "1.50 (unfinished)", "1.50 (unfinished)", "1.53 (unfinished)"], "moved_with_spin": false, "rise_in_the_cell's_pressure_from_start_to_top_GPa": 0.41}}, {"cell": 2, "solution_energy_eV": {"r²SCAN": -0.95, "PBEsol": -0.97, "RPBE": -0.85}, "barrier_eV": {"r²SCAN": 0.41, "PBEsol": 0.37, "RPBE": 0.35}, "top_over_the_element_eV": {"r²SCAN": -0.53, "PBEsol": -0.61, "RPBE": -0.5}, "end_over_start_eV": {"r²SCAN": 0.21, "PBEsol": 0.15, "RPBE": 0.16}, "log10_of_the_hop's_rate_per_s": {"100 °C": {"r²SCAN": 7.3, "PBEsol": 7.9, "RPBE": 8.2, "spread": 0.9}, "400 °C": {"r²SCAN": 10.1, "PBEsol": 10.4, "RPBE": 10.6, "spread": 0.5}}, "in_r²SCAN": {"start's_distance_from_the_void_Å": 0.6, "at_the_start": {"neighbours": {"Ni": {"count": 3, "shortest_Å": 2.37, "mean_Å": 2.44}, "Zr": {"count": 6, "shortest_Å": 2.56, "mean_Å": 2.77}}, "charge_e": -1.13, "volume_Å³": 18.7, "moment_μB": 0.0, "atoms_near": "Ni -2.33 -0.38 -0.21; Ni 0.77 -0.21 2.30; Ni 1.87 1.51 -0.80; Zr -0.75 2.22 -1.05; Zr 2.38 -1.03 0.08; Zr -0.71 -2.17 1.44; Zr -0.39 -2.01 -1.95; Zr -1.86 0.87 1.97; Ni -1.67 0.11 -2.47; Zr 1.26 2.35 1.54; Zr 1.35 0.41 -3.03"}, "host_atoms_displaced_over_1_Å_at_the_start": {}, "rise_in_the_cell's_pressure_on_insertion_GPa": 1.17, "estimated_change_at_a_relaxed_volume_eV": {"solution_energy": -0.05, "barrier": -0.02}, "at_the_top": {"neighbours": {"Ni": {"count": 2, "shortest_Å": 2.23, "mean_Å": 2.25}, "Zr": {"count": 5, "shortest_Å": 2.58, "mean_Å": 2.72}}, "charge_e": -1.05, "volume_Å³": 20.2, "moment_μB": 0.0, "atoms_near": "Ni -1.51 1.64 -0.03; Ni -0.20 0.69 -2.17; Zr 0.81 -1.62 1.84; Zr 1.32 -1.44 -1.83; Zr 1.02 2.49 -0.62; Zr -1.88 -1.98 -0.54; Zr -0.25 1.46 2.37; Ni -2.67 0.31 -1.80; Zr -3.15 0.30 1.30; Ni 2.25 0.50 2.61; Zr 3.52 -0.03 0.37; Ni -1.70 -0.97 3.02"}, "moving_most_across_the_top": "the guest", "at_the_end": {"neighbours": {"Ni": {"count": 3, "shortest_Å": 2.25, "mean_Å": 2.33}, "Zr": {"count": 6, "shortest_Å": 2.69, "mean_Å": 2.82}}, "charge_e": -0.94, "volume_Å³": 19.1, "moment_μB": 0.0}, "jump_Å": 2.31, "neighbours_left_behind": 4, "other_atoms_that_moved_over_1_Å": ["Ni 1.9"], "band": [[0.0, 0.0], [0.2, 0.13], [0.5, 0.35], [0.9, 0.32], [1.3, 0.39], [1.7], [2.0, 0.46], [2.3, 0.3]], "other_bands'_tops_eV": ["0.52", "0.52", "0.81 (unfinished)", "0.82 (unfinished)", "0.82 (unfinished)"], "moved_with_spin": false, "rise_in_the_cell's_pressure_from_start_to_top_GPa": 0.18}}, {"cell": 3, "solution_energy_eV": {"r²SCAN": -0.93, "PBEsol": -1.02, "RPBE": -0.91}, "barrier_eV": {"r²SCAN": 0.67, "PBEsol": 0.56, "RPBE": 0.55}, "top_over_the_element_eV": {"r²SCAN": -0.26, "PBEsol": -0.46, "RPBE": -0.36}, "end_over_start_eV": {"r²SCAN": 0.03, "PBEsol": 0.01, "RPBE": 0.13}, "log10_of_the_hop's_rate_per_s": {"100 °C": {"r²SCAN": 3.9, "PBEsol": 5.3, "RPBE": 5.5, "spread": 1.6}, "400 °C": {"r²SCAN": 8.2, "PBEsol": 8.9, "RPBE": 9.0, "spread": 0.8}}, "host_settled_by_eV": {"r²SCAN": 0.12}, "in_r²SCAN": {"start's_distance_from_the_void_Å": 0.3, "at_the_start": {"neighbours": {"Ni": {"count": 3, "shortest_Å": 2.21, "mean_Å": 2.33}, "Zr": {"count": 6, "shortest_Å": 2.62, "mean_Å": 2.74}}, "charge_e": -0.96, "volume_Å³": 17.3, "moment_μB": 0.0, "atoms_near": "Ni -2.17 0.19 -0.34; Ni 1.81 -1.48 -0.33; Ni -0.50 1.53 -1.81; Zr -0.67 -2.39 0.81; Zr 0.07 2.46 0.93; Zr 1.71 0.07 2.03; Zr 2.15 0.86 -1.40; Zr -0.41 -1.12 -2.45; Zr -1.98 0.24 2.43"}, "host_atoms_displaced_over_1_Å_at_the_start": {}, "rise_in_the_cell's_pressure_on_insertion_GPa": 1.3, "estimated_change_at_a_relaxed_volume_eV": {"solution_energy": -0.07, "barrier": 0.01}, "at_the_top": {"neighbours": {"Ni": {"count": 3, "shortest_Å": 2.3, "mean_Å": 2.44}, "Zr": {"count": 6, "shortest_Å": 2.61, "mean_Å": 2.79}}, "charge_e": -1.02, "volume_Å³": 18.6, "moment_μB": 0.0, "atoms_near": "Ni 1.59 -1.31 1.03; Ni 1.00 -0.28 -2.15; Zr -1.54 -1.52 1.46; Zr 1.46 2.01 -0.79; Ni -2.54 0.63 -0.05; Zr -1.49 -0.39 -2.21; Zr 0.94 0.82 2.48; Zr -1.12 2.50 1.03; Ni -1.27 2.30 -1.62; Zr 0.60 -2.80 -1.21; Zr 3.22 -0.72 -1.03"}, "moving_most_across_the_top": "the guest", "at_the_end": {"neighbours": {"Ni": {"count": 3, "shortest_Å": 2.28, "mean_Å": 2.33}, "Zr": {"count": 7, "shortest_Å": 2.74, "mean_Å": 2.92}}, "charge_e": -0.98, "volume_Å³": 19.4, "moment_μB": 0.0}, "jump_Å": 2.72, "neighbours_left_behind": 4, "other_atoms_that_moved_over_1_Å": ["Ni 2.7", "Zr 1.2", "Zr 1.2"], "band": [[0.0, 0.0], [0.4, 0.34], [0.8, 0.46], [1.2], [1.8, 0.56], [1.9, 0.62], [2.0, 0.67], [2.1, 0.61], [2.4, 0.44], [2.6, 0.35], [2.7, 0.21]], "other_bands'_tops_eV": ["0.85", "0.94", "0.95", "1.03 (unfinished)", "1.31 (unfinished)"], "moved_with_spin": false, "rise_in_the_cell's_pressure_from_start_to_top_GPa": -0.09}}, {"cell": 3, "solution_energy_eV": {"r²SCAN": -1.09, "PBEsol": -1.13, "RPBE": -1.0}, "barrier_eV": {"r²SCAN": 0.95, "PBEsol": 0.9, "RPBE": 0.74}, "top_over_the_element_eV": {"r²SCAN": -0.14, "PBEsol": -0.24, "RPBE": -0.26}, "end_over_start_eV": {"r²SCAN": 0.73, "PBEsol": 0.65, "RPBE": 0.63}, "log10_of_the_hop's_rate_per_s": {"100 °C": {"r²SCAN": 0.1, "PBEsol": 0.8, "RPBE": 2.9, "spread": 2.8}, "400 °C": {"r²SCAN": 6.0, "PBEsol": 6.4, "RPBE": 7.6, "spread": 1.6}}, "host_settled_by_eV": {"r²SCAN": 0.12}, "in_r²SCAN": {"start's_distance_from_the_void_Å": 0.8, "at_the_start": {"neighbours": {"Ni": {"count": 3, "shortest_Å": 2.26, "mean_Å": 2.41}, "Zr": {"count": 7, "shortest_Å": 2.69, "mean_Å": 2.91}}, "charge_e": -0.83, "volume_Å³": 18.3, "moment_μB": 0.0, "atoms_near": "Ni 1.64 1.05 1.14; Ni -0.06 2.33 -0.28; Ni -1.80 -0.60 1.80; Zr -2.48 1.05 -0.12; Zr 0.88 -1.44 2.18; Zr 0.06 -1.48 -2.33; Zr 2.79 -0.92 -0.43; Zr -0.59 1.73 2.40; Zr -1.46 -2.69 0.23; Zr -0.37 1.39 -2.75; Ni -2.37 -0.87 -1.88; Ni 1.25 -3.11 0.12"}, "host_atoms_displaced_over_1_Å_at_the_start": {"Ni": 1, "Zr": 1}, "rise_in_the_cell's_pressure_on_insertion_GPa": 1.39, "estimated_change_at_a_relaxed_volume_eV": {"solution_energy": -0.08, "barrier": -0.01}, "at_the_top": {"neighbours": {"Ni": {"count": 2, "shortest_Å": 2.14, "mean_Å": 2.22}, "Zr": {"count": 5, "shortest_Å": 2.57, "mean_Å": 2.65}}, "charge_e": -0.95, "volume_Å³": 17.9, "moment_μB": 0.0, "atoms_near": "Ni -0.81 0.79 1.82; Ni 0.97 1.18 -1.73; Zr -1.86 -0.52 -1.69; Zr 2.35 0.71 0.80; Zr -0.64 -2.46 0.68; Zr 1.47 -1.45 -1.64; Zr -0.32 2.79 -0.20; Ni 0.91 -0.64 2.87; Ni -2.85 1.50 0.03; Zr -2.95 -0.59 1.73"}, "moving_most_across_the_top": "the guest", "at_the_end": {"neighbours": {"Ni": {"count": 3, "shortest_Å": 2.21, "mean_Å": 2.31}, "Zr": {"count": 6, "shortest_Å": 2.54, "mean_Å": 2.81}}, "charge_e": -0.81, "volume_Å³": 17.3, "moment_μB": 0.0}, "jump_Å": 2.95, "neighbours_left_behind": 6, "other_atoms_that_moved_over_1_Å": ["Zr 1.7", "Zr 1.5", "Zr 1.1"], "band": [[0.0, 0.0], [0.3, 0.1], [1.0, 0.2], [1.1, 0.25], [1.4, 0.27], [2.1, 0.48], [2.3, 0.51], [2.3, 0.7], [2.6, 0.92], [2.8, 0.75], [3.0, 0.67]], "other_bands'_tops_eV": ["1.00", "1.01", "1.07 (unfinished)", "1.11 (unfinished)", "1.42 (unfinished)"], "moved_with_spin": false, "rise_in_the_cell's_pressure_from_start_to_top_GPa": 0.07}}], "run_times": ["a search for paths on the learned potential PET-MAD-S 1.6 (101 atoms): 5,289 s on 16 vCPUs (AMD EPYC).", "r²SCAN relaxations and elastic bands in our DFT code, for a guest in a void, 12 runs (101 atoms): 52 to 138 s each on one H100.", "searches for saddles and their ends with a learned potential, and not DFT, 6 runs (101 atoms): 38 to 198 s each on one shared H100.", "searches for lower electronic states, and single points in r²SCAN, PBEsol and RPBE, in our DFT code, 8 runs (100 to 101 atoms): 40 to 156 s each on one H100.", "r²SCAN relaxation of an element's crystal in our DFT code (2 atoms): 6 s on 8 vCPUs (AMD EPYC).", "PBEsol relaxation of an element's crystal in our DFT code (2 atoms): 5 s on 8 vCPUs (AMD EPYC).", "RPBE relaxation of an element's crystal in our DFT code (2 atoms): 6 s on 8 vCPUs (AMD EPYC).", "searches for lower electronic states, and single points in r²SCAN, PBEsol and RPBE, in our DFT code, 3 runs (100 atoms): 38 to 57 s each on one H200."]}